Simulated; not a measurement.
{"formula": "ScRuIrSn", "space_group": "F-43m", "property": "plasma frequency and Fermi velocity", "method": {"name": "r²SCAN", "program": "The DFT code and BoltzTraP2 26.3.1", "known_error": "In our tests on 28 metals, its plasma frequencies missed the measured ones by 13% in the median and were mostly too high, most of all in the magnets Fe and FeSn, at 1.7 and 2.6 times the measured."}, "notes": ["BoltzTraP2 interpolated the bands from 680 irreducible k-points. The sums over the Fermi surface are at 300 K, without spin–orbit coupling. The plasma frequency is Drude's, unscreened. All electrons are taken to have one mean free path λ, which isn't calculated. Correlations that make electrons heavier are left out."], "structure": {"cell": {"a": 6.385}, "sites": [["Sc", "4a", 0, 0, 0], ["Ru", "4c", 0.25, 0.25, 0.25], ["Ir", "4d", 0.75, 0.75, 0.75], ["Sn", "4b", 0.5, 0.5, 0.5]], "relaxed_in": "r²SCAN", "starting_structure": "a calculated one from the Open Quantum Materials Database"}, "values": {"plasma_frequency_eV": 1.55, "rms_fermi_velocity_1e5_m_per_s": 3.79, "resistivity_times_mean_free_path_1e-16_ohm_m2": 95.4}, "ground_state": {"method": "r²SCAN", "program": "dft", "energy_above_hull_meV_per_atom": 0, "magnetic_order": "none"}, "notes_on_the_results": {"notes": ["On their own k-mesh, these sums have 0.10 states per eV and atom at the Fermi level."]}, "run_times": {"this_property": ["r²SCAN single point with band energies, 7 runs (4 atoms, 9×9×9 k-mesh): from 11 s (bands at 47 k-points) to 29 s (bands at 320 k-points) on 4 vCPUs (AMD EPYC), summing to 1.9 min.", "BoltzTraP2, band interpolation and Boltzmann transport, 4 runs (4 atoms, 5 bands): from 9 s (47 irreducible k-points) to 19 s (680 irreducible k-points) on 4 vCPUs (AMD EPYC), summing to 51 s.", "Together these used 11 vCPU-minutes."]}}